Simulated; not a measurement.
{"title": "H* + H* → H₂(g), at two top atoms that face each other across a trough (Al–H and Sb–H) on AlSb(110)", "sort": "recombinative desorption", "process": "epitaxy on AlSb from the vapour, or its doping, pretreatment or contamination", "equation": "H* + H* → H₂(g)", "surface": "AlSb(110): unreconstructed, and the face of cleavage rather than the usual one of growth. It is clean but for the reacting site. The site is two top atoms that face each other across a trough (Al and Sb), which each bear H. In the equation, * marks a group on the surface.", "series": [{"series": "recombinative desorption, as the crystal changes (reaction: H* + H* → H₂(g); face: (110); cover of the other sites: none; site: two top atoms that face each other across a trough)", "what_changes": "the crystal", "here": "AlSb, at two top atoms that face each other across a trough (Al–H and Sb–H)"}, {"series": "recombinative desorption, as the site changes (reaction: H* + H* → H₂(g); crystal: AlSb; face: (110); cover of the other sites: none)", "what_changes": "the site", "here": "at two top atoms that face each other across a trough (Al–H and Sb–H)"}, {"series": "recombinative desorption, as the reaction changes (crystal: AlSb; face: (110); cover of the other sites: none; site: two top atoms that face each other across a trough)", "what_changes": "the reaction", "here": "H* + H* → H₂(g), at two top atoms that face each other across a trough (Al–H and Sb–H)"}], "method": {"slab": "The slab has 5 atomic layers, and was built at the bulk's r²SCAN+rVV10 lattice constants. Its lowest layer is held, as is the underside's ending of H. The top's reconstruction and cover were chosen, and weren't tested against others. For this record DFT relaxed all but the 24 held atoms of the slab's 74 (Al₃₀Sb₃₀H₁₄), in a periodic cell of 13.06 by 12.32 Å at 90° (1.61 nm²) that is 25 Å high.", "dft": "Plane-wave PAW DFT in our DFT code, with a cutoff of 510 eV (around which the plane waves fade out), a 2×2 mesh of k-points shifted from Γ by 0.5 and 0.5 of a step, Gaussian smearing of 0.02 eV and a dipole correction. Each gas is one molecule in a box, at the same cutoff. Structures were converged on r²SCAN+rVV10's own forces, to 0.03 eV/Å unless a doubt says otherwise, by our optimiser, in which a learned potential only chooses the next point. Each energy is then a single point with a search for lower electronic states, magnetic ones included. The values in HSE06-D3(BJ), rev-vdW-DF2, RPBE and ωB97M-V are such single points on r²SCAN+rVV10's structures, and not those methods' own minima or saddles. RPBE has no dispersion term, so can put a state that dispersion binds, as it does a large adsorbed molecule, far too high.", "search": "Paths were searched with the potential PET-MAD (PET-MAD-S 1.6, learned from r²SCAN without spin), with D3(BJ) added. From 1 choice of reacting atoms it relaxed 95 poses with the bonds half made, tried to climb from 1 of them to saddles, and drove the bonds from 10 other starts, and found 11 paths, repeats included. One of the lowest paths was then tried in DFT. Each saddle has a negative curvature in DFT, and was followed down on both sides. A lower path, or another reaction altogether, may exist.", "zero_point_terms": "They are harmonic, from the vibrations of 10 atoms at and around the reacting bonds, with all the others held. Each is for r²SCAN+rVV10's own states, and needn't suit a method whose value is between others.", "warnings": "The optimiser's points go through the program's interface for dynamics, which can warn of a trajectory's energy whenever the search jumps to an unrelated structure. A real change of electronic state at a given structure shows against its single point, and is then listed as a doubt."}, "known_errors": ["This sort of step missed our check against measurements. Against 6 measured barriers to the desorption of H₂ from Si, Ge and diamond, and of HCl and HBr from Ge, with zero-point terms added and the lowest of our mechanisms for each, r²SCAN+rVV10 was off by 0.33 eV on average (15% of their mean size), and too high in 4. On the same structures the error was 0.34 eV (15%) in HSE06-D3(BJ), 0.43 eV (19%) in rev-vdW-DF2, 0.49 eV (21%) in RPBE. Of 8 differences over 0.3 eV between those cases, r²SCAN+rVV10 had the right sign in 8, and was off by 0.63 eV (39%) on average. Most of the references rest on desorption peaks with an assumed prefactor, and are uncertain by about 15%. The largest misses, on diamond, are each for one mechanism. ", "In 94 random steps of this kind, a second search with two to four times the tries found a path more than 0.1 eV lower, or one with no barrier, in 6, where barriers averaged 1.0 eV. Six slower ones hadn't ended, and neither search can find a mechanism that wasn't among its routes.", "On our structures, mostly of non-metals, VASP's single points repeated 133 of r²SCAN+rVV10's barriers to 0.008 eV on average (1% of their mean size), and 159 reaction energies to 0.012 eV (1%). A finer k-mesh moved such values by under 0.01 eV on average (under 1%), and by 0.17 eV at most.", "Energies are electronic ones, extrapolated to no smearing, with no zero-point, thermal or entropy terms and no spin–orbit coupling. They hold for this slab and coverage, and the slab's size wasn't varied for this case."], "reacting_bonds": {"site_and_mechanism": "the two groups join and leave", "bonds_to_form": ["H73–H74"], "bonds_to_break": ["Al8–H73", "Sb10–H74"]}, "outcome": "One saddle was found on the path.", "values": [{"quantity": "barrier", "definition": "The energy of the saddle less that of the surface before the step.", "eV": {"r²SCAN+rVV10": 0.63, "HSE06-D3(BJ)": 0.72, "rev-vdW-DF2": 0.54, "RPBE": 0.56, "ωB97M-V": 0.99}, "agreement": "The slab's 4 methods with dispersion span 0.45 eV, or 71% of r²SCAN+rVV10's value.", "zero_point_term_to_add_eV": {"r²SCAN+rVV10": -0.08}}, {"quantity": "reverse barrier", "definition": "The energy of the saddle less that of the path's end.", "eV": {"r²SCAN+rVV10": 0.99, "HSE06-D3(BJ)": 1.09, "rev-vdW-DF2": 0.95, "RPBE": 1.02, "ωB97M-V": 1.35}, "agreement": "The slab's 4 methods with dispersion span 0.40 eV, or 40% of r²SCAN+rVV10's value.", "zero_point_term_to_add_eV": {"r²SCAN+rVV10": -0.06}}, {"quantity": "reaction energy", "definition": "The energy of the products apart less that of the surface before the step. It's negative where the step releases energy. The surface after is the lowest of 2 relaxed forms.", "eV": {"r²SCAN+rVV10": -0.28, "HSE06-D3(BJ)": -0.24, "rev-vdW-DF2": -0.35, "RPBE": -0.52, "ωB97M-V": -0.23}, "agreement": "The slab's 4 methods with dispersion agree on the sign, and span 0.12 eV, or 43% of r²SCAN+rVV10's value. RPBE, without dispersion, has the same sign as r²SCAN+rVV10.", "zero_point_term_to_add_eV": {"r²SCAN+rVV10": -0.08}}, {"quantity": "reaction energy before anything leaves", "definition": "The energy of the path's end less that of the surface before the step.", "eV": {"r²SCAN+rVV10": -0.36, "HSE06-D3(BJ)": -0.37, "rev-vdW-DF2": -0.41, "RPBE": -0.46, "ωB97M-V": -0.36}, "agreement": "The slab's 4 methods with dispersion agree on the sign, and span 0.05 eV, or 14% of r²SCAN+rVV10's value. RPBE, without dispersion, has the same sign as r²SCAN+rVV10.", "zero_point_term_to_add_eV": {"r²SCAN+rVV10": -0.02}}, {"quantity": "desorption energy of what leaves", "definition": "The energy of the products apart less that of the path's end. It includes the surface's relaxation afterwards, and no barrier to it was searched for.", "eV": {"r²SCAN+rVV10": 0.08, "HSE06-D3(BJ)": 0.13, "rev-vdW-DF2": 0.05, "RPBE": -0.06, "ωB97M-V": 0.14}, "agreement": "The slab's 4 methods with dispersion agree on the sign, and span 0.09 eV. RPBE, without dispersion, has the opposite sign to r²SCAN+rVV10.", "zero_point_term_to_add_eV": {"r²SCAN+rVV10": -0.06}}], "rate_constants": {"about": "log₁₀ of rates in s⁻¹ over one saddle at one site, by harmonic transition-state theory. Each takes its method's energies, and r²SCAN+rVV10's quantum vibrations of the atoms that the zero-point terms cover, with those under 50 cm⁻¹ raised to that. The spread is that of the methods with dispersion. It isn't the whole error, since tunnelling, other paths, anharmonic motion and the other atoms' entropy are left out. None is given where a barrier is too low for the theory, or from a molecule that the method binds by under 3kT. They haven't been checked against measurements, and aren't rates of growth or etching.", "tables": [{"of": "From the surface before the step over the saddle.", "rates": [{"celsius": 400, "log10_per_second": {"r²SCAN+rVV10": 8.6, "HSE06-D3(BJ)": 8.0, "rev-vdW-DF2": 9.3, "RPBE": 9.1, "ωB97M-V": 5.9}, "spread_in_decades": 3.4}, {"celsius": 550, "log10_per_second": {"r²SCAN+rVV10": 9.4, "HSE06-D3(BJ)": 8.9, "rev-vdW-DF2": 9.9, "RPBE": 9.8, "ωB97M-V": 7.2}, "spread_in_decades": 2.7}, {"celsius": 700, "log10_per_second": {"r²SCAN+rVV10": 9.9, "HSE06-D3(BJ)": 9.5, "rev-vdW-DF2": 10.4, "RPBE": 10.3, "ωB97M-V": 8.1}, "spread_in_decades": 2.3}]}]}, "states": {"about": "All of these are r²SCAN+rVV10's, unless a key names another method. An atom's number is its place in the cell, and a bonded neighbour is any atom within about 1.3 times the sum of the covalent radii, which at a saddle can be a mere contact. Energies count from the surface before the step, with any arriving gas far away. An imaginary wavenumber is from DFT's curvature along a direction that the optimiser's model gave, so its size is a lower limit. Stiff vibrations are the harmonic ones above 1300 cm⁻¹, of the atoms around the reacting bonds alone. A slab's gap and edges are those of the whole thin slab at its k-points, surface states and underside included, so they aren't the material's own. Those points omit Γ, so they can overstate even the slab's gap, and serve only to compare states. Where a molecule has no bound empty level, its LUMO is a state of its box. The dipole is the whole cell's, and is positive where its positive end is on top.", "in_order": [{"state": "the surface before the step", "is": "a minimum", "energy_eV": 0.0, "lengths_Å": {"H73–H74": 3.5, "Al8–H73": 1.6, "Sb10–H74": 1.7}, "stiff_vibrations_per_cm": [1850, 1969], "bonded_neighbours_Å": {"Al8": "H73 1.60, Sb20 2.70, Sb5 2.71, Sb4 2.71", "Sb10": "H74 1.70, Al1 2.68, Al2 2.68, Al22 2.73", "H73": "Al8 1.60", "H74": "Sb10 1.70"}, "bader_charges_e": {"Al8": 1.95, "Sb10": -1.0, "H73": -0.74, "H74": -0.25}, "gap_eV": {"r²SCAN+rVV10": 1.4, "HSE06-D3(BJ)": 1.74}, "band_edges_from_the_vacuum_eV": {"r²SCAN+rVV10": {"highest_filled": -5.31, "lowest_empty": -3.91}, "HSE06-D3(BJ)": {"highest_filled": -5.48, "lowest_empty": -3.74}}, "dipole_e_Å": 0.1}, {"state": "the path's start", "is": "a minimum", "energy_eV": 0.0, "lengths_Å": {"H73–H74": 3.48, "Al8–H73": 1.6, "Sb10–H74": 1.7}}, {"state": "the saddle", "is": "a saddle", "energy_eV": 0.63, "lengths_Å": {"H73–H74": 1.31, "Al8–H73": 1.74, "Sb10–H74": 1.89}, "angles_deg": {"Al8–H73–H74": 141, "Sb10–H74–H73": 162}, "imaginary_wavenumber_per_cm": 1032, "stiff_vibrations_per_cm": [1402], "bonded_neighbours_Å": {"Al8": "H73 1.74, Sb20 2.64, Sb4 2.69, Sb5 2.78", "Sb10": "H74 1.89, Al2 2.66, Al22 2.71, Al1 2.72", "H73": "Al8 1.74", "H74": "Sb10 1.89"}, "bader_charges_e": {"Al8": 1.84, "Sb10": -1.24, "H73": -0.59, "H74": -0.04}, "gap_eV": {"r²SCAN+rVV10": 1.35, "HSE06-D3(BJ)": 1.67}, "dipole_e_Å": 0.16}, {"state": "the path's end", "is": "a minimum", "energy_eV": -0.36, "lengths_Å": {"H73–H74": 0.75, "Al8–H73": 2.57, "Sb10–H74": 3.75}, "stiff_vibrations_per_cm": [4275], "bonded_neighbours_Å": {"Al8": "Sb20 2.63, Sb4 2.65, Sb5 2.65", "Sb10": "Al2 2.64, Al1 2.64, Al22 2.68", "H73": "H74 0.75", "H74": "H73 0.75"}, "bader_charges_e": {"Al8": 1.68, "Sb10": -1.6, "H73": -0.02, "H74": 0.0}, "gap_eV": {"r²SCAN+rVV10": 1.46, "HSE06-D3(BJ)": 1.79}, "dipole_e_Å": 0.2}, {"state": "the surface after the step", "is": "a minimum", "bonded_neighbours_Å": {"Al8": "Sb20 2.63, Sb4 2.64, Sb5 2.64", "Sb10": "Al1 2.64, Al2 2.64, Al22 2.68"}, "bader_charges_e": {"Al8": 1.65, "Sb10": -1.59}, "gap_eV": {"r²SCAN+rVV10": 1.43, "HSE06-D3(BJ)": 1.76}, "band_edges_from_the_vacuum_eV": {"r²SCAN+rVV10": {"highest_filled": -5.35, "lowest_empty": -3.91}, "HSE06-D3(BJ)": {"highest_filled": -5.5, "lowest_empty": -3.75}}, "dipole_e_Å": 0.15}, {"state": "the leaving gas", "is": "a molecule of H₂", "lengths_Å": {"H73–H74": 0.74}, "stiff_vibrations_per_cm": [4425], "bonded_neighbours_Å": {"H73": "H74 0.74", "H74": "H73 0.74"}, "bader_charges_e": {"H73": 0.0, "H74": 0.0}, "homo_lumo_gap_eV": {"r²SCAN+rVV10": 10.91, "HSE06-D3(BJ)": 11.48}}]}, "structures": {"about": "Positions in Å of the reacting groups and the atoms that hold them, with the vacuum along +z. The slab is periodic in its plane, so two bonded atoms may be printed a cell apart. The minima and saddles are r²SCAN+rVV10's.", "the path's start": "Al1 -0.23 11.90 15.57; Al2 4.61 11.91 15.58; Sb4 2.21 4.33 16.40; Sb5 6.49 4.34 16.38; Al8 4.35 5.98 16.19; Sb10 2.19 10.80 15.91; Sb20 4.38 7.53 13.98; Al22 2.23 9.05 13.81; H73 4.33 7.01 17.41; H74 2.19 9.75 17.24", "the saddle": "Al1 -0.02 11.63 15.63; Al2 4.59 11.77 15.55; Sb4 2.14 4.41 16.39; Sb5 6.32 4.60 16.44; Al8 4.10 6.22 16.03; Sb10 2.37 10.42 16.11; Sb20 4.38 7.60 13.79; Al22 2.22 9.12 13.74; H73 3.61 7.63 16.93; H74 2.97 8.76 16.79", "the path's end": "Al1 0.00 11.76 15.58; Al2 4.36 11.77 15.58; Sb4 2.17 4.34 16.36; Sb5 6.53 4.34 16.36; Al8 4.35 5.65 15.63; Sb10 2.18 10.49 16.36; Sb20 4.36 7.64 13.91; Al22 2.18 9.20 14.01; H73 4.57 6.98 17.82; H74 4.16 7.51 17.47"}, "run_times": ["relaxations with the learned potential PET-MAD and D3(BJ) (74 atoms): 54 s on 8 vCPUs (Intel Xeon).", "search for the step's paths with the learned potential PET-MAD and D3(BJ) (74 atoms): 290 s on 16 vCPUs (AMD EPYC).", "r²SCAN+rVV10 relaxation in our DFT code, with the learned potential PET-MAD choosing the steps, 3 runs (72 to 74 atoms): 45 to 92 s each on 16 vCPUs (AMD EPYC, Intel Xeon).", "r²SCAN+rVV10 single point in our DFT code, with a search for lower electronic states, 7 runs (72 to 74 atoms): 89 to 525 s each on 16 vCPUs (AMD EPYC, Intel Xeon, Intel Xeon 6975P-C).", "r²SCAN+rVV10 search for saddles and their ends in our DFT code, with the learned potential PET-MAD choosing the steps (74 atoms): 350 s on 16 vCPUs (AMD EPYC).", "r²SCAN+rVV10 relaxation of a molecule in our DFT code, with the learned potential PET-MAD choosing the steps (2 atoms): 16 s on 8 vCPUs (AMD EPYC).", "r²SCAN+rVV10 single point of a molecule in our DFT code, with a search for lower electronic states (2 atoms): 22 s on 8 vCPUs (AMD EPYC 9755).", "rev-vdW-DF2 single point of a molecule in our DFT code, with a search for lower electronic states (2 atoms): 9 s on 8 vCPUs (AMD EPYC 9755).", "RPBE single point of a molecule in our DFT code, with a search for lower electronic states (2 atoms): 9 s on 8 vCPUs (AMD EPYC 9755).", "HSE06-D3(BJ) single point of a molecule in our DFT code, with a search for lower electronic states (2 atoms): 12 s on 8 vCPUs (AMD EPYC 9755).", "ωB97M-V single point of a molecule in our DFT code, with a search for lower electronic states (2 atoms): 30 s on 8 vCPUs (AMD EPYC).", "rev-vdW-DF2 single point in our DFT code, with a search for lower electronic states (74 atoms): 118 s on 16 vCPUs (AMD EPYC 9755).", "RPBE single point in our DFT code, with a search for lower electronic states (74 atoms): 107 s on 16 vCPUs (Intel Xeon).", "HSE06-D3(BJ) single point in our DFT code, with a search for lower electronic states (74 atoms): 19 s on one H100.", "ωB97M-V single point in our DFT code, with a search for lower electronic states (74 atoms): 56 s on one H100.", "rev-vdW-DF2 single points on 3 structures in our DFT code, with a search for lower electronic states (74 atoms): 490 s on 16 vCPUs (Intel Xeon).", "RPBE single points on 3 structures in our DFT code, with a search for lower electronic states (74 atoms): 174 s on 16 vCPUs (AMD EPYC).", "HSE06-D3(BJ) single points on 3 structures in our DFT code, with a search for lower electronic states (74 atoms): 63 s on one H100.", "ωB97M-V single points on 3 structures in our DFT code, with a search for lower electronic states (74 atoms): 169 s on one H100.", "r²SCAN+rVV10 force constants by finite differences in our DFT code, 4 runs (72 to 74 atoms): 534 to 1,548 s each on 16 vCPUs (AMD EPYC, Intel Xeon, Intel Xeon Platinum 8259CL).", "r²SCAN+rVV10 force constants by finite differences in our DFT code (2 atoms): 37 s on 8 vCPUs (AMD EPYC 9755)."]}